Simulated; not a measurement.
{"formula": "AgNb4S8", "space_group": "R3m", "property": "orbital make-up of the electronic states", "method": {"name": "r²SCAN+rVV10, with Löwdin's projections of the states", "program": "our DFT code", "known_error": "In our tests on 61 crystals, our DFT code and VASP agreed within 0.05 eV on a centre and 1 point on a share nine times in ten, but another choice of orbitals often changes a share by 10 to 60% of itself, and typically moves a centre by 0.1 eV, or by 0.3 for an early metal's d and 0.7 for a metal's p."}, "notes": ["Our DFT code projects the states on free atoms' orbitals, made orthogonal by Löwdin's method, and our own script averages over energy, so counts and shares are approximate.", "A shell's centre is the mean energy of the middle 80% of its filled states, over all its element's atoms, and its marks are the means around their 10% and 90% points. Its count includes its share of the bonds, so a formally empty shell has one too.", "Energies are from the Fermi level, and states are counted down to −12 eV, or −17 for Nb 4d and S 3p. A shell may have gaps between its marks, so its centre is a mean and needn't be a level. Weight in a distant band can pull a mark far out, and the centre too.", "Densities of states are of both spins, and are converged to about 5%, except beside narrow peaks and in dips. Those at the Fermi level are averaged over about 0.1 eV, so beside a steep edge they take in its tail.", "The rest of the states lies in shells that aren't named, such as most elements' outer s, or in no orbital, as between the atoms. Most metals' empty p shells aren't projected on, so their neighbours' counts and shares take in part of that weight.", "The remaining notes are on the crystal's structure and ground state.", "r²SCAN+rVV10 can give a metal moments that are too large, or that the real one lacks, and can choose the wrong order."], "caution": "The crystal's structure or ground state is in some doubt; see the notes after the results.", "structure": {"cell": {"a": 3.355, "c": 76.315}, "sites": [["Ag", "3a", 0, 0, 0], ["Nb", "3a", 0, 0, 0.0449], ["Nb", "3a", 0, 0, 0.1231], ["Nb", "3a", 0, 0, 0.5369], ["Nb", "3a", 0, 0, 0.6147], ["S", "3a", 0, 0, 0.1831], ["S", "3a", 0, 0, 0.2239], ["S", "3a", 0, 0, 0.4361], ["S", "3a", 0, 0, 0.4768], ["S", "3a", 0, 0, 0.6908], ["S", "3a", 0, 0, 0.7314], ["S", "3a", 0, 0, 0.9283], ["S", "3a", 0, 0, 0.9685]], "relaxed_in": "r²SCAN+rVV10", "starting_structure": "a calculated one from the Materials Project"}, "values": {"filled_shells": {"Ag 4d": {"electrons_per_atom": 9.8, "centre_eV": -4.47, "lower_mark_eV": -5.9, "upper_mark_eV": -2.8}, "Nb 4d": {"electrons_per_atom": 4.0, "centre_eV": null, "lower_mark_eV": null, "upper_mark_eV": -0.4}, "S 3p": {"electrons_per_atom": 4.4, "centre_eV": -3.43, "lower_mark_eV": -5.7, "upper_mark_eV": -1.5}}, "states_at_the_fermi_level_per_eV_per_atom": 0.43, "mean_states_per_eV_per_atom_in_ranges_from_the_fermi_level": {"−1.5 to 0 eV": 0.37, "−0.3 to 0 eV": 0.39, "0 to 0.3 eV": 0.44, "0 to 1.5 eV": 0.19}, "shares_at_the_fermi_level_percent": {"Nb 4d": 74, "S 3p": 20, "the rest": 5}, "states_at_the_fermi_level_per_eV_per_atom_of_its_element": {"Ag 4d": 0.02, "Nb 4d": 1.03, "S 3p": 0.14}}, "ground_state": {"method": "r²SCAN+rVV10", "program": "our DFT code", "energy_above_hull_meV_per_atom": 8, "magnetic_order": "ferromagnetic", "kind_of_order_is_decided_in_this_method": false}, "notes_on_the_results": {"notes": ["Part of Nb 4d lies far down, among the s bands, which pull its lower mark down to −9.3 eV, and can pull its centre too, which comes out at −3.21 eV, so neither is given as a value.", "Within 1.5 eV of the Fermi level the density of states, per eV and atom and averaged over about 0.1 eV, is highest (0.68) at −0.35 eV. It stays above half of that from −0.58 to +0.28 eV. Within 1.5 eV of the Fermi level it is lowest (0.034) at +1.05 eV.", "The remaining notes are on the crystal's structure and ground state.", "The crystal's relaxation moved far from the starting structure.", "Another structure of this formula, one built by analogy with a form of AgTa₄S₈, in space group P-1, lies 8 meV per atom below the crystal.", "The magnetic order is undecided, since the lowest states are too close to rank with confidence."]}, "run_times": {"this_property": ["Our DFT code, r²SCAN+rVV10 single point with density of states, 2 runs (13 atoms, 23×23×23 k-mesh for the density of states, spin-polarised): 8.3 min (12×12×12 k-mesh) and 12 min (18×18×18 k-mesh) on 16 vCPUs (AMD EPYC)."]}}